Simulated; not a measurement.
{"formula": "K2PdBrF3", "space_group": "Amm2", "property": "spin–orbit splittings at the band edges", "method": {"name": "r²SCAN with spin–orbit coupling", "program": "dft", "known_error": "In our tests on 11 semiconductors with no atom heavier than tellurium, r²SCAN's split-off energies were typically 5% under the measured ones (in Carrier and Wei, arXiv:cond-mat/0403409), while its gaps are usually too narrow, and its spin splittings have had only one test against measurement (Sakano et al., arXiv:1205.3005)."}, "notes": ["The bands, and so the gap, were made self-consistent with spin–orbit coupling, with no atom moved.", "Coordinates of k are in the reciprocal axes of the conventional cell.", "The remaining notes are on the crystal's structure and ground state.", "In our tests on compounds of Rh, Ir, Pd, Pt or Au with oxygen or a halogen, the gap in r²SCAN was typically 30 to 50% narrower than HSE06's, which may itself be too wide."], "values": {"r²SCAN_gap_without_the_coupling_eV": 1.34, "r²SCAN_gap_with_the_coupling_eV": 1.32, "valence_top_at": "near k = (0, 0.33, 0)", "conduction_bottom_at": "zone-boundary point k = (0, 1, 0)", "valence_spin_splitting_meV": 8, "conduction_spin_splitting_meV": 0, "conduction_spin_splitting_coefficient_α_eV_Å": "under 0.05"}, "structure": {"cell": {"a": 3.655, "b": 10.004, "c": 7.706}, "sites": [["K", "4d", 0, 0.2052, 0], ["Pd", "2b", 0.5, 0, 0.289], ["Br", "2b", 0.5, 0, 0.5997], ["F", "2b", 0.5, 0, 0.0266], ["F", "4e", 0.5, 0.1974, 0.2786]], "relaxed_in": "r²SCAN", "starting_structure": "a calculated one, made by putting other elements into a structure from the Materials Project or the Crystallography Open Database and relaxing it with the learned potential PET-OMat"}, "ground_state": {"method": "r²SCAN", "program": "dft", "energy_above_hull_meV_per_atom": 5, "magnetic_order": "none"}, "notes_on_the_results": {"notes": ["Without the coupling, neither edge is a threefold level that lies clear of the other bands, so no split-off energy is given.", "Spins at the valence edge: the band's two branches lie 8.3 meV apart. The edge is a valley away from the k-points at which time reversal makes them meet, so it has no linear coefficient. Of such points the band comes nearest to the edge at Γ, 2.5 meV lower, near which its branches part by 2αk, with α of 0.10 eV Å along [1 0 0] and next to nothing across it.", "Spins at the conduction edge: the band's two branches lie within 1 meV of each other. Near the zone-boundary point k = (0, 1, 0) they have no splitting that is linear in k, or one with a coefficient under 0.05 eV Å. The fit gives about 0.009, which is too small to be resolved here.", "The remaining notes are on the crystal's structure and ground state.", "The crystal lies 5 meV per atom above another structure of this formula, one from our own calculations in space group Cmcm."]}, "run_times": {"this_property": ["r²SCAN+SOC single point with band energies (7 atoms, 72 k-points, with a search for the band edges over many further k-points): 12 s on 16 vCPUs (Intel Xeon)."]}}